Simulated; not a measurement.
{"fragment": "CH3CH2CHC", "formula": "C4H6", "face": "W(110)", "about": "Part of a network of reactions for the thermal atomic layer deposition of W on itself. The slab was cut from the crystal at rev-vdW-DF2's lattice (a = 3.172 Å), and is 6.7 Å thick, with its lowest 50% of atoms held. In rev-vdW-DF2's tests of this slab with Cl, CO and an adatom, a finer k-mesh than the energies' moved an energy of adsorption by up to 0.04 eV (2.1%), a wider cell (where the site was the same) by 0.010 eV (0.5%), and more held layers by 0.02 eV (0.8%), where the percentages are of those energies' mean size.", "method": "Plane-wave PAW DFT. rev-vdW-DF2 made the structures and vibrations, from starts that learned potentials proposed, and r²SCAN+rVV10, optB88-vdW and RPBE are single points on those structures. optB88-vdW is close kin to rev-vdW-DF2, so their agreement shows little, and RPBE has no dispersion, so it binds large fragments too weakly. A star marks what is adsorbed. Each fragment is alone in its cell on a clean face, where a film that grows is crowded and rough. Energies are electronic, with no zero-point energy unless they say so. The slab is W64, with its lowest 32 atoms held, in a cell of 1.14 nm² by 25 Å, with a dipole correction. Its k-mesh is 3×3 for structures and 3×3 for energies, which are extrapolated from a Gaussian smearing of 0.2 eV. Each energy had a search for lower electronic states. rev-vdW-DF2's also tested for a magnet, and the other methods have spin only where it found one. Free molecules and solids were relaxed in rev-vdW-DF2 too, in cells and meshes of their own, and each method has one cutoff for them and the slab. Atoms count as bonded within 1.22 times the sum of their covalent radii plus 0.1 Å, and hollows of different stacking aren't told apart. Wavenumbers are with the slab held still, so by the reduced mass the stretch of a bond to one of its atoms is too low, by up to about half where that atom is much the lighter.", "search": "The learned potential PET-MAD relaxed 112 starts, which were made by docking it at random sites. It then tried 64 changes to the lowest. Another learned potential relaxed 144 more starts. DFT relaxed 5 of the proposed structures.", "known_errors": ["Against 9 binding energies of H, O and small molecules on Ru, Rh and Ir, derived from measurements, the mean absolute error was 0.33 eV (29% of the mean size) in rev-vdW-DF2, 0.49 (43%) in r²SCAN+rVV10, 0.33 (29%) in optB88-vdW and 0.29 (25%) in RPBE. In rev-vdW-DF2, all of them were too strong. RPBE's error is mostly that of NH₃ and two alkanes, which it binds too weakly or not at all. In rev-vdW-DF2, 7 differences between them of over 0.2 eV (0.61 on average) were 25% off, and 100% had the right sign. So rev-vdW-DF2 missed our pass mark (0.2 eV and 25%, with differences under 50% off and 85% right in sign). Trends between faces are barely tested. No measured case had a halogen, a precursor or a large ligand, or was on Mo or a compound.", "A random 75 early fragments were searched again, about three times as hard and from another seed. In rev-vdW-DF2 that found a state over 0.1 eV lower (3% of a mean formation energy) in 6 of them, by at most 0.8 eV. The larger ones among them had had about 50 to 65 starts on PET-MAD, where later ones have 112."], "first_starts_that_became_something_else_on_PET-MAD": {"CH3CH2CC* + H*": 2}, "formation_energy_eV": {"reaction": "4 CH4(g) → CH3CH2CHC* + 5 H2(g)", "rev-vdW-DF2": 2.05, "r²SCAN+rVV10": 2.19, "optB88-vdW": 2.13, "RPBE": 3.39, "range": "1.34 eV, 55% of their mean size (0.14 eV without RPBE)", "signs": "agree"}, "in_rev-vdW-DF2": {"bonded": "C to 3 W; C to 2 W; H to 1 W", "bonds_to_the_slab_Å": {"C1–W(s)": [2.1, 2.13, 2.2], "C2–W(s)": [2.27, 2.56], "H3–W(s)": [2.1]}, "own_bonds_Å": {"C1–C2": 1.45, "C2–H3": 1.16, "C2–C4": 1.52, "C4–C7": 1.52}, "bader_charge_e": -1.17, "bader_charges_e": {"C1": -0.91, "C2": -0.27, "C4": 0.06, "C7": 0.02}, "work_function_eV": {"clean": 5.02, "with_it": 4.57}, "d_band_centre_of_the_bonded_atoms_when_clean_eV": 0.0, "largest_move_of_a_slab_atom_Å": 0.11, "wavenumbers_cm-1": "70 86 136 200 248 282 338 390 481 605 751 808 919 999 1030 1044 1168 1215 1273 1336 1342 1402 1420 1429 2362 2796 2900 2953 2971 3013", "poses_and_their_eV_above_it_on_the_structures_mesh": [["C to 3 W; C to 2 W; H to 1 W", 0.0], ["C to 3 W; C to 1 W", 0.01], ["C to 3 W; C to 2 W; H to 1 W", 0.06]], "structure_Å": "C1 0.00 0.00 1.32; C2 -0.57 1.18 1.93; H3 -1.72 1.16 2.04; C4 -0.01 1.86 3.18; H5 1.09 1.81 3.13; H6 -0.31 1.25 4.06; C7 -0.48 3.29 3.37; H8 -0.09 3.94 2.56; H9 -0.12 3.71 4.31; H10 -1.58 3.37 3.35; W(s) -1.34 -1.00 -0.01; W(s) 1.44 -0.94 0.11; W(s) 0.52 1.68 0.00; W(s) -2.24 1.70 0.08"}, "run_times": ["a search for a fragment's poses with the learned potential PET-MAD (74 atoms): 343 s on 16 vCPUs (AMD EPYC).", "relaxations with a learned potential, and not DFT (74 atoms): 23 s on one shared H100.", "rev-vdW-DF2 relaxation of a slab, 6 runs (64 to 74 atoms): 78 to 774 s each on 16 vCPUs (AMD EPYC, Intel Xeon).", "rev-vdW-DF2 single point on a slab, with a search for lower electronic states, 4 runs (64 to 74 atoms): 122 to 643 s each on 16 vCPUs (AMD EPYC, Intel Xeon).", "r²SCAN+rVV10 single point on a slab, with a search for lower electronic states, 2 runs (64 to 74 atoms): 151 to 175 s each on 16 vCPUs (AMD EPYC).", "optB88-vdW single point on a slab, with a search for lower electronic states, 2 runs (64 to 74 atoms): 45 to 55 s each on 16 vCPUs (AMD EPYC).", "RPBE single point on a slab, with a search for lower electronic states, 2 runs (64 to 74 atoms): 29 to 92 s each on 16 vCPUs (AMD EPYC, Intel Xeon).", "rev-vdW-DF2 force constants of an adsorbate by finite differences in the DFT code, 2 runs (74 atoms): 1,250 to 1,669 s each on 16 vCPUs (Intel Xeon)."]}